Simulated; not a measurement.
{"formula": "KEuFeH6", "space_group": "F-43m", "property": "refractive index and optical absorption", "method": {"name": "r²SCAN by independent particles, moved to HSE06's gap, without excitons, local fields, phonons or spin–orbit coupling", "program": "dft", "known_error": "We have no test on magnets, and in our tests on 54 other crystals with direct gaps over 1.2 eV, it missed the refractive index measured below the gap by 3% on average."}, "notes": ["HSE06 can open a false gap in a magnetic chalcogenide, pnictide or intermetallic compound of V, Cr, Fe, Co or Ni that is really a metal, or make a real gap far too wide: in one of our tests three times the measured one.", "The onsets share the error of HSE06's gap. In our tests on three rock-salt chalcogenides of divalent europium, HSE06's gap was 1 to 1.5 eV narrower than the measured one, and we have no test on its other compounds.", "The remaining notes are on the crystal's structure and ground state.", "r²SCAN can make the volume of a compound of divalent Eu 5% too small.", "r²SCAN puts europium's filled 4f states too high, so the real gap may be much wider than r²SCAN's.", "r²SCAN can choose the wrong magnetic order, or give one to a crystal that really has none.", "r²SCAN puts the magnetic metals Cr, Fe and Co too low in energy beside many of their compounds, so this crystal's energy above the hull may be too high."], "caution": "Some of these results are doubtful; see the notes after them.", "values": {"refractive_index_at_long_wavelengths": 2.15, "electronic_permittivity": 4.64, "refractive_index_at_589_nm": 2.94, "abbe_number": null, "onset_of_direct_absorption_at_1_per_μm_eV": 2.26, "onset_above_band_gap_eV": 0.19, "onset_of_direct_absorption_at_10_per_μm_eV": 2.28, "direct_absorption_at_589_nm_per_μm": 0, "efficiency_of_an_ideal_solar_cell_0.5_μm_thick_by_direct_absorption_percent": 11.2}, "structure": {"cell": {"a": 7.462}, "sites": [["K", "4a", 0, 0, 0], ["Eu", "4b", 0.5, 0.5, 0.5], ["Fe", "4c", 0.25, 0.25, 0.25], ["H", "24g", 0.0361, 0.25, 0.25]], "relaxed_in": "r²SCAN", "starting_structure": "a calculated one, made by putting other elements into a structure from the Materials Project or the Crystallography Open Database and relaxing it with the learned potential PET-OMat"}, "ground_state": {"method": "r²SCAN", "program": "dft", "energy_above_hull_meV_per_atom": 23, "magnetic_order": "ferrimagnetic"}, "notes_on_the_results": {"notes": ["Every transition is moved up by 1.99 eV, which makes the least direct gap 2.26 eV, as in HSE06. The band gap in HSE06 is 2.07 eV, and without a phonon or the flip of a spin nothing is absorbed between the two.", "The transition across r²SCAN's least direct gap, at X, is forbidden or nearly so: its Kane energy 2|p|²/m is under 0.01 eV. No transition at that point up to 3.0 eV higher has a mean Kane energy of 1 eV. But absorption is strong just above that gap, so the transition across the least direct gap doesn't describe the edge.", "Up to 9 eV, the mean ε₂, smoothed by 0.1 eV, has 5 peaks, of which the lowest in energy and the most prominent are 13 at 2.4 eV, 0.82 at 3.3 eV, 1.7 at 5.4 eV and 6.8 at 7.5 eV.", "The mean index doesn't rise from 656 nm to 486, where it is 2.56 and 0.40, so it has no Abbe number.", "Sunlight (AM1.5G) offers 13.0 mA/cm² above the band gap of 2.07 eV, of which a film 500 nm thick on a mirror, with no reflection at its front, absorbs 6.9 by direct transitions. With only the radiative loss of a perfect absorber with that gap, a film's efficiency would be 11.2%. That is as uncertain as the absorption near the edge.", "The shift exceeds the gap that it corrects, so the strength of the absorption near the edge is uncertain. Where that absorption is strong, the index is uncertain too, even at long wavelengths. In a magnet one shift for all transitions is crude, and those within an ion's own shell, which colour many such crystals, are missing. Its magnetic order, with its orbitals, has less symmetry than the given structure, and so adds to any difference between polarisations. Domains, or warmth, would average that part out. r²SCAN misplaces the f levels of Eu, so the transitions from or to them are unreliable.", "The order of its spins splits polarisations that the given structure makes alike, so the spread of the onsets is unsure, and the birefringence may owe something to that order.", "The remaining notes are on the crystal's structure and ground state.", "A distortion to a lower symmetry shifts atoms by up to 0.05 Å, which is averaged out in the structure that is given."]}, "run_times": {"this_property": ["HSE06 single point with band energies (9 atoms, 4×4×4 k-mesh, bands at 1 k-point, spin-polarised): 23 s on 16 vCPUs (Intel Xeon).", "r²SCAN single point with independent-particle optics (9 atoms, 7×7×7 k-mesh, 69 bands, k·p interpolation between the k-points, spin-polarised): 71 s on 4 vCPUs (Intel Xeon).", "r²SCAN single point with independent-particle optics (9 atoms, 7×7×7 k-mesh, 1 k-point for the optics, 28 empty bands, spin-polarised): 70 s on 4 vCPUs (Intel Xeon).", "Together these used 16 vCPU-minutes."]}}